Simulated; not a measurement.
{"property": "capture of carriers at a defect's level", "host": "Hf₀.₅Zr₀.₅O₂ in hafnia's polar orthorhombic form, with Hf and Zr in alternate (001) planes", "formula": "HfZrO4", "space_group": "Pc", "defect": "Si on a site of Hf next to an interstitial O", "symbol": "Si_Hf–O_i", "level": "(-1/-2)", "series": ["Capture at the levels of Si_Hf–O_i in Hf₀.₅Zr₀.₅O₂ in hafnia's polar orthorhombic form, with Hf and Zr in alternate (001) planes", "Capture at the (-1/-2) level of Si_Hf in Hf₀.₅Zr₀.₅O₂ in hafnia's polar orthorhombic form, with Hf and Zr in alternate (001) planes, alone and with a neighbouring defect", "Capture at the (-1/-2) level of O_i in Hf₀.₅Zr₀.₅O₂ in hafnia's polar orthorhombic form, with Hf and Zr in alternate (001) planes, alone and with a neighbouring defect"], "method": "Every value is calculated by DFT, and not measured, in our plane-wave PAW DFT code. Each is under its method's name: the screened hybrid HSE06; DD-r²SCAN, which is r²SCAN with a share of 1/ε∞ = 0.205 of unscreened exact exchange; the middle-range hybrid HISS; or plain r²SCAN, whose gap is too narrow. The cell has 144 sites, on r²SCAN's lattice, with one mean-value k-point and smooth cutoffs centred on 510 eV (HSE06 and HISS) and 540 eV (DD-r²SCAN and r²SCAN). Each charge's start came from a search of many sites, shapes and spins in r²SCAN and HSE06, on an earlier build. HSE06 relaxed those starts. To find two states that a downhill path joins, one charge's structure is then given the other charge and relaxed. Each method relaxed both states at those spins, and followed each along the line through the minima, with closed shells kept unpolarised. Lower electronic states were searched for at both minima's structures, and not at the other points. The points take a looser SCF tolerance than the default, which moved a test's energy by under 0.2 meV. Where the carrier leaves its orbital on the defect, the difference of the two curves is extended as a straight line. Levels have Kumagai and Oba's correction (Phys. Rev. B 89, 195205), and count from that method's own band edges. The ions beyond the cell are added, as a second vibration that a point charge displaces, to the relaxation energies, Huang–Rhys factors, light, barriers and cross-sections. Cross-sections follow Alkauskas, Yan and Van de Walle (Phys. Rev. B 90, 075202), on each method's anharmonic curves. All take HSE06's electron–phonon coupling with the bands within 26 meV of the edge, uncorrected for the cell's charge, and a point charge's Sommerfeld factor at HSE06's harmonic mean mass. That analysis is by our own code. There is no spin–orbit coupling, dispersion term, vibrational entropy or narrowing of the gap by vibrations.", "lab_check": {"result": "This kind missed most of the marks that were set before it was compared with measurements. Only its levels passed. The figures are HSE06's, mostly for Si, Ge and GaN, and no gate oxide or silicon nitride was checked.", "levels": "Passed in HSE06 and DD-r²SCAN, and missed in the other two. 55 of 57 were found, and missed by 0.13 eV on average (10% of the gap), and by up to 0.67. DD-r²SCAN's missed by 0.13, HISS's by 0.18 and r²SCAN's by 0.28. Differences within a host missed by 0.14 eV, which is 90% of their mean size, though those over 0.2 eV had the right sign in 93% of pairs. The only three in oxides (Ga₂O₃ and ZnO) were all about 0.4 eV too shallow (34 to 71% of their depth). HSE06's gaps of GaN and AlN are 8% too narrow, and the other hybrids' 5 to 16% too wide. Oxides' gaps may be further off.", "relaxation_energies": "Missed. 20 were too large by 0.17 eV on average (53% of the measured mean), as an offset and not a factor, and the other hybrids' were larger still. In GaN about 0.07 eV of that comes from how the measured ones are defined. Changes within a host were good to 28%, and those over 0.1 eV had the right sign in 96% of pairs. Ten phonon energies were 37% too low, largely as they leave out the ions beyond the cell.", "light": "Missed. All 16 energies were too low, by 0.45 eV on average (17%; DD-r²SCAN's missed by 12% and HISS's by 11%) and by up to 1.3 in ZnO, though changes over 0.2 eV within a host all had the right sign. Ten widths in GaN were within 11% on average, but their order was unreliable.", "cross_sections": "Missed badly. 30 of 44 got a value. The 16 that release under three times their relaxation energy were off by a median factor of 10, and by up to 10⁵. The other 14 were off by a median factor of about 6,000, and by up to 10¹⁰ or more, nearly all too low, as were all 7 at attractive centres.", "barriers": "Missed. The cross-sections' own had a value for only 11, which missed by 0.02 eV on average, or as much as their size. Of the 16 classical barriers on the curves, 8 were under 0.1 eV, and the rest were 0.12 to 2.3 eV. So a high barrier or a small cross-section here doesn't show that the real capture is slow."}, "known_error": "A random sample, of 69 levels of 25 defects, was repeated in HSE06 in a cell about twice as large, at one k-point. In gaps over 2 eV the levels moved by 0.3% of the gap on average, the relaxation energies by 1.5% of their mean and the barriers by 5% of theirs. In narrower gaps those were 1.3%, 7% and 27%, the last mostly in a few cases. Cross-sections typically moved under twofold, but at worst by over 10⁵ (in Ge). By the later, fuller set of those repeats, about one in nine distances between the minima, and one in seven Huang–Rhys factors, moved by 10% or more. Searching 26 crossings in all coordinates changed their barriers by about 20% of their mean, and lowered 5 by over 0.1 eV. In a small cell, VASP's HSE06 repeated 172 sums of the two relaxation energies to 0.3% of their mean in the wider gaps, and to 0.5% in the narrower. In one more it ended in another electronic state, and was 55% higher. A barrier that rests on an extended curve is rough. Searching 61 defects again, with three times the random moves, found a lower state at 7 of their 183 stable charges (4%).", "definitions": "Q is the mass-weighted distance along the straight line from the higher charge's minimum (x = 0) to the lower's (x = 1). A charge's relaxation energy is its energy at the other's structure above its own minimum. Its phonon energy is from the cell's curvature along Q about that minimum, and its Huang–Rhys factor counts the phonons in its relaxation. A barrier on the curves is the least classical energy at which the two states meet, with the carrier at its band's edge. Tunnelling or a crossing off the line can make a real activation energy far lower, and a repulsive centre's field adds to it. Marcus's is (released − λ)²/4λ, for the mean relaxation energy λ, where the two are within twofold. A capture is inverted if it releases more than the final charge's relaxation energy. Light's energies are vertical ones, between the level and that band's edge. They're given where they lie in the gap and both charges keep the carrier on the defect, and don't show that it glows. A width is at half height, for a Gaussian. It takes one vibration along the line for all those in the cell, and so is narrower than they would give wherever soft and stiff ones both take part. A cross-section is for direct capture by many phonons alone, into one final structure, and is the coefficient over √(3kT/m), with the density-of-states mass. It leaves out capture through excited or hydrogen-like states, other vibrations, Auger capture and light, so a real one can be far larger. The carrier is taken to be in its band, though many oxides trap holes by themselves. A host's atom between the sites, with an empty site beside it, has sometimes just swung aside by about 1 Å, with its bonds whole. A small v is a vacancy.", "notes_with_values_in_HSE06_unless_they_name_another_method": ["In this host HSE06 traps a hole with no defect, about 0.35 eV from its band's edge. So a defect binds one only by as much as its level is deeper than that.", "Some of these results are doubtful; see the notes after them."], "band_gap_eV": {"HSE06": 5.62, "DD-r²SCAN": 6.33, "HISS": 6.49, "r²SCAN": 4.47}, "level_above_valence_band_eV": {"HSE06": 1.65, "DD-r²SCAN": 2.01, "HISS": 2.13, "r²SCAN": 0.98}, "distance_between_the_minima_u½Å": {"HSE06": 3.34, "DD-r²SCAN": 3.34, "HISS": 3.41, "r²SCAN": 3.05}, "longest_move_of_an_atom_Å": {"HSE06": 0.31, "DD-r²SCAN": 0.31, "HISS": 0.33, "r²SCAN": 0.24}, "part_of_each_relaxation_energy_from_ions_beyond_the_cell_eV": 0.29, "states": [{"charge": -1, "net_spin_μB": 1, "structure_in_HSE06": "One Si lies on a 7-fold site of Hf, with 4 O at 1.66 to 1.68 Å. One O lies between the sites, with 1 Si at 1.68 Å, 6 O at 2.04 to 2.63 Å, 1 Hf at 2.34 Å and 1 Zr at 2.35 Å. Those two atoms are 1.68 Å apart. Of the host's other atoms, these have drawn together: Zr–O from 3.23 to 2.27 Å and O–Hf from 3.44 to 2.59 Å.", "relaxation_is_a_rough_one_from_an_extended_curve_in": "r²SCAN", "relaxation_energy_eV": {"HSE06": 1.29, "DD-r²SCAN": 1.36, "HISS": 1.54, "r²SCAN": 0.98}, "phonon_energy_meV": {"HSE06": 32, "DD-r²SCAN": 33, "HISS": 34, "r²SCAN": 28}, "Huang_Rhys_factor": {"HSE06": 35.0, "DD-r²SCAN": 36.0, "HISS": 40.0, "r²SCAN": 28.0}}, {"charge": -2, "net_spin_μB": 0, "structure_in_HSE06": "One O lies between the sites, with 2 Zr at 1.99 to 2.20 Å, 1 Hf at 2.02 Å and 4 O at 2.37 to 2.57 Å. One O lies between the sites, with 2 Zr at 2.02 to 2.04 Å, 1 Hf at 2.21 Å and 4 O at 2.40 to 2.56 Å. One Si lies on a 7-fold site of Hf, with 4 O at 1.66 to 1.69 Å. One O lies between the sites, with 1 Si at 1.66 Å, 1 Hf at 2.18 Å, 1 Zr at 2.23 Å and 6 O at 2.43 to 2.61 Å. A 3-fold site of O is empty, 1.11 Å from the O, 3.89 Å from the O and 2.10 Å from the Si. A 3-fold site of O is empty, 3.69 Å from the O, 1.12 Å from the O and 2.14 Å from the Si. The two empty sites are 2.81 Å apart.", "relaxation_energy_eV": {"HSE06": 1.97, "DD-r²SCAN": 2.02, "HISS": 2.18, "r²SCAN": 1.59}, "phonon_energy_meV": {"HSE06": 36, "DD-r²SCAN": 37, "HISS": 38, "r²SCAN": 35}, "Huang_Rhys_factor": {"HSE06": 50.0, "DD-r²SCAN": 51.0, "HISS": 54.0, "r²SCAN": 41.0}}], "electron_capture": {"reaction": "Si_Hf–O_i(-1) + e⁻ → Si_Hf–O_i(-2)", "centre": "repulsive", "energy_released_eV": {"HSE06": 3.97, "DD-r²SCAN": 4.33, "HISS": 4.37, "r²SCAN": 3.48}, "Marcus's_barrier_eV": {"HSE06": 0.85, "DD-r²SCAN": 1.02, "HISS": 0.84, "r²SCAN": 0.94}, "emitted_light_eV": {"HSE06": 2.0, "DD-r²SCAN": 2.3, "HISS": 2.19, "r²SCAN": 1.89}, "its_width_at_0_K_eV": {"HSE06": 0.71, "DD-r²SCAN": 0.73, "HISS": 0.75, "r²SCAN": 0.65}, "absorbed_light_that_frees_the_carrier_eV": {"HSE06": 5.26, "DD-r²SCAN": 5.69, "HISS": 5.91}, "direct_multiphonon_cross_section_at_300_K_cm²": {"HSE06": 6.8e-23, "DD-r²SCAN": 3.5e-24, "HISS": 2.6e-23, "r²SCAN": 6.5e-23}, "its_range_among_the_hybrids_in_decades": 1.3, "in_HSE06": {"coupling_eV_per_u½Å": 0.0042, "coupling_taken_at": "Si_Hf–O_i(-2)", "Sommerfeld_factor_at_300_K": 0.015, "coefficient_at_300_K_cm³_per_s": 5.9e-16, "cross_section_cm²": {"150 K": "under 1e-24", "450 K": 1.4e-21}, "its_activation_energy_near_300_K_eV": 0.19}}, "hole_capture": {"reaction": "Si_Hf–O_i(-2) + h⁺ → Si_Hf–O_i(-1)", "centre": "attractive", "energy_released_eV": {"HSE06": 1.65, "DD-r²SCAN": 2.01, "HISS": 2.13, "r²SCAN": 0.98}, "barrier_rests_on_an_extended_curve_in": "HSE06, DD-r²SCAN and r²SCAN", "barrier_on_the_curves_eV": {"HSE06": 0.05, "r²SCAN": 0.0}, "Marcus's_barrier_eV": {"HSE06": 0.0, "DD-r²SCAN": 0.01, "HISS": 0.01, "r²SCAN": 0.02}, "emitted_light_eV": {"HSE06": 0.36, "DD-r²SCAN": 0.64, "HISS": 0.58}, "its_width_at_0_K_eV": {"DD-r²SCAN": 0.46}, "absorbed_light_that_frees_the_carrier_eV": {"HSE06": 3.61, "DD-r²SCAN": 4.03, "HISS": 4.31, "r²SCAN": 2.58}, "doubts_on_the_cross_section": "A value over 1.7e-14 cm² passes what s-wave scattering allows at 300 K, so it only shows that the capture is very fast.", "direct_multiphonon_cross_section_at_300_K_cm²": {"HSE06": 1.9e-13, "DD-r²SCAN": 2e-14, "HISS": 3.4e-14, "r²SCAN": 5.4e-13}, "its_range_among_the_hybrids_in_decades": 1.0, "in_HSE06": {"coupling_eV_per_u½Å": 0.029, "coupling_taken_at": "Si_Hf–O_i(-1)", "Sommerfeld_factor_at_300_K": 18.0, "coefficient_at_300_K_cm³_per_s": 1.4e-06, "cross_section_cm²": {"150 K": 3.1e-13, "450 K": 1.5e-13}, "its_activation_energy_near_300_K_eV": -0.02}}, "agreement_between_methods": {"the_level_lies": {"in the gap's lower half": "HSE06, DD-r²SCAN, HISS and r²SCAN"}, "the_lower_barrier_on_the_curves_is": {"the hole's": "HSE06, DD-r²SCAN, HISS and r²SCAN"}, "the_electron's_capture_is": {"inverted": "HSE06, DD-r²SCAN, HISS and r²SCAN"}, "the_hole's_capture_is": {"inverted": "HSE06, DD-r²SCAN, HISS and r²SCAN"}, "range_of_λ_among_the_hybrids_as_percent_of_its_mean": 14}, "atoms_in_HSE06": {"orbital_that_takes_the_carrier": "By Löwdin's projections at x = 0.5 and one k-point, which can make like atoms differ, it has 40% on O5 (mostly p), 31% on O1 (mostly p) and 7% on O6 (mostly p), and 2% on the half of the atoms that is furthest from the defect.", "bonds_and_near_distances_that_change_most_Å_from_-1_to_-2": ["O1–O5 2.04 → 2.43", "O5–Hf2 2.591 → 2.214", "Hf1–O1 2.339 → 2.181", "Zr1–O1 2.347 → 2.227", "Zr1–O10 2.357 → 2.472", "O2–Zr2 3.002 → 3.103", "Hf1–O13 2.215 → 2.313"], "columns": "atom | place at x = 0, in Å from the defect's middle | move to x = 1, in Å | moments at x = 0 and 1, in μB | Bader charges likewise", "nearest_atoms": ["O1 | 0.61 -0.42 0.39 | 0.16 0.03 -0.04 | 0.39 0.00 | -1.27 -1.54", "Si1 | -0.61 0.42 -0.39 | 0.11 -0.03 0.04 | 0.01 0.00 | 3.29 3.28", "O2 | -1.40 -0.87 -1.08 | 0.07 -0.03 0.05 | 0.00 0.00 | -1.56 -1.56", "O3 | 0.23 1.38 -1.48 | 0.01 -0.02 -0.03 | 0.01 0.00 | -1.56 -1.56", "O4 | -1.59 1.30 0.65 | 0.04 -0.03 -0.02 | 0.00 0.00 | -1.56 -1.55", "O5 | -0.09 -0.42 2.31 | -0.10 0.09 0.28 | 0.47 0.00 | -1.02 -1.31", "Hf1 | 2.04 -2.15 -0.27 | -0.03 0.07 0.02 | 0.00 0.00 | 2.79 2.79", "Zr1 | 1.77 0.47 2.23 | -0.10 -0.04 -0.01 | 0.00 0.00 | 2.73 2.72", "O6 | 1.21 -1.16 -1.81 | 0.03 -0.07 -0.10 | 0.05 0.00 | -1.30 -1.31", "O7 | -2.31 1.66 -1.75 | -0.01 0.01 -0.02 | 0.00 0.00 | -1.34 -1.33", "O8 | 2.70 -1.23 1.54 | -0.01 -0.02 0.08 | 0.00 0.00 | -1.37 -1.37", "O9 | 0.90 2.00 1.10 | -0.02 0.01 -0.03 | 0.00 0.00 | -1.34 -1.35", "O10 | 3.46 1.48 0.93 | 0.01 0.01 -0.03 | 0.00 0.00 | -1.39 -1.39", "Zr2 | -3.45 0.43 -2.85 | -0.01 0.00 0.00 | 0.00 0.00 | 2.73 2.72", "O11 | 1.37 -0.47 4.25 | 0.08 0.04 0.11 | 0.03 0.00 | -1.35 -1.36", "O12 | -1.40 -1.31 4.19 | -0.01 -0.09 0.16 | 0.03 0.00 | -1.36 -1.36", "O13 | 3.13 -3.54 -1.60 | 0.02 -0.01 -0.02 | 0.00 0.00 | -1.40 -1.40", "Hf2 | -0.46 0.43 4.73 | 0.02 -0.05 -0.06 | 0.01 0.00 | 2.77 2.77"]}, "curves_in_HSE06": {"columns": "x | Q in u½Å | the cell's energy in eV above its own minimum, of Si_Hf–O_i(-1) | of Si_Hf–O_i(-2). Brackets mark a point that the curve leaves out, as one charge's electrons are changing their state there or before it, and a dash one that wasn't obtained.", "points": ["-1.19 | -3.98 | 2.608 | (7.191)", "-0.91 | -3.04 | 1.428 | (6.122)", "-0.63 | -2.09 | 0.628 | 4.552", "-0.34 | -1.12 | 0.167 | 3.039", "0.00 | 0.00 | 0.000 | 1.680", "0.25 | 0.83 | 0.080 | 0.942", "0.50 | 1.67 | 0.299 | 0.421", "0.75 | 2.50 | 0.621 | 0.107", "1.00 | 3.34 | 1.000 | 0.000", "1.29 | 4.30 | (1.441) | 0.150", "1.57 | 5.24 | – | 0.621", "1.84 | 6.14 | – | 1.431", "2.10 | 7.01 | – | 2.643"]}, "host_crystal": {"primitive_cell_Å": ["0.0000 5.0511 0.0000", "-0.0077 0.0000 5.0781", "5.2654 0.0000 -0.0080"], "supercell_matrix": [[-2, 1, -1], [1, -2, -1], [-1, -2, 1]], "nearest_image_Å": 12.5, "means_over_directions_in_r²SCAN": {"optical_permittivity": 4.88, "static_permittivity": 23.6, "mean_longitudinal_optical_phonon_meV": 83}, "masses_of_one_band_and_valley_in_HSE06": {"electron": {"density_of_states": 1.8, "harmonic_mean": 1.8}, "hole": {"density_of_states": 2.5, "harmonic_mean": 1.7}}}, "notes_on_the_results": {"notes_with_values_in_HSE06_unless_they_name_another_method": ["Si_Hf–O_i(-1) is never the lowest charge (a negative U), by at least 0.65 eV: 0 and -2 are equal at 2.30 eV from the valence band's edge.", "In HISS the carrier moves to other atoms on the way to the valence band, and the curves follow it. Its first orbital might give a lower barrier."]}, "run_times": ["HSE06 relaxation and search for lower electronic states in our DFT code, 3 runs (145 atoms): 28 to 35 s each on one H100.", "HSE06 in our DFT code: both charges' relaxations, the points of both curves, and the searches for lower electronic states (145 atoms): 233 s on one H100.", "HSE06 relaxation of the perfect supercell, and band edges in the primitive cell, in our DFT code (144 atoms): 24 s on one H200.", "HSE06 electron–phonon couplings with the band edges in our DFT code (145 atoms): 135 s on one H100.", "DD-r²SCAN in our DFT code: both charges' relaxations, the points of both curves, and the searches for lower electronic states (145 atoms): 251 s on one H100.", "DD-r²SCAN relaxation of the perfect supercell, and band edges in the primitive cell, in our DFT code (144 atoms): 24 s on one H200.", "HISS in our DFT code: both charges' relaxations, the points of both curves, and the searches for lower electronic states (145 atoms): 277 s on one H100.", "HISS relaxation of the perfect supercell, and band edges in the primitive cell, in our DFT code (144 atoms): 34 s on one H200.", "r²SCAN in our DFT code: both charges' relaxations, the points of both curves, and the searches for lower electronic states (145 atoms): 1,223 s on 32 vCPUs (AMD EPYC 9755).", "r²SCAN relaxation of the perfect supercell, and band edges in the primitive cell, in our DFT code (144 atoms): 17 s on 32 vCPUs (AMD EPYC)."]}